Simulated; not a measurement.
{"formula": "BaAg3Ga2", "space_group": "Cmcm", "property": "Bader charges", "method": {"name": "r²SCAN, with Bader's analysis of the density", "program": "our DFT code", "known_error": "In our tests on over 100 crystals, our DFT code's and VASP's mean charges of an element differed by 0.01 e in the median, and by about 0.3 e at most, in perchlorates, where our DFT code's match a calculation with all the electrons."}, "notes": ["Sites are numbered by element in the order of the structure's list, and are given only where an element's atoms differ by 0.05 e or more.", "A Bader charge is not an oxidation state: in a salt it's usually smaller, and in an alloy it also counts how the atoms share the space.", "Our own script averages the atoms' charges, and gives any maximum of the density on a bond between two like atoms of a non-metal or metalloid to those atoms.", "Electrons between the atoms, as in an electride, count as an atom's unless the density has a maximum there."], "values": {"mean_charges_e": {"Ba": 1.27, "Ag": -0.46, "Ga": 0.06}, "charges_of_unlike_sites_e": {"Ag1": -0.42, "Ag2": -0.48}, "mean_basin_volumes_Å3": {"Ba": 28.6, "Ag": 22.9, "Ga": 18.1}}, "structure": {"cell": {"a": 10.995, "b": 8.822, "c": 5.512}, "sites": [["Ba", "4c", 0, 0.1758, 0.25], ["Ag", "4c", 0, 0.5649, 0.25], ["Ag", "8g", 0.196, 0.7752, 0.25], ["Ga", "8e", 0.2927, 0, 0]], "relaxed_in": "r²SCAN", "starting_structure": "a calculated one from the Alexandria database"}, "ground_state": {"method": "r²SCAN", "program": "our DFT code", "energy_above_hull_meV_per_atom": 26, "magnetic_order": "none"}, "run_times": {"this_property": ["Our DFT code, r²SCAN single point with Bader charges (12 atoms, 336 k-points): 17 s on 16 vCPUs (AMD EPYC)."]}}